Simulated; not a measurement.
{"formula": "SrIn(PO4)2", "space_group": "C2/m", "property": "electric field gradients and quadrupole couplings", "method": {"name": "r²SCAN", "program": "dft", "known_error": "In our tests on 74 crystals, none a known magnet or with a U, 83 quadrupole couplings lay typically 10% from the measured ones, but small ones can be far off, and in four salts with nearly degenerate d orbitals Fe's Mössbauer splittings were mostly 1.6 to 3 times too large."}, "notes": ["The gradients are for atoms at rest. Vzz is the tensor's principal value of largest size. A coupling is the size of eQVzz/h, for the isotope's tabulated quadrupole moment Q (Stone, IAEA, INDC(NDS)-0833, 2021). A site's number counts its element's sites in the structure's order.", "Spin–orbit coupling is left out, which can move the gradients at and beside In. In our tests it moved some heavy elements' by next to nothing, and Bi's in Bi₂Se₃ by over half.", "The gradients are those of the magnetic state, whose order, uneven filling of the orbitals or slight distortion can give a site a gradient or an asymmetry that the structure's symmetry forbids. Where it makes a site's atoms differ, the largest is given. An NQR line leaves out the hyperfine field of that order, which would split it.", "The remaining notes are on the crystal's structure and ground state.", "r²SCAN can give a metal moments that are too large, or that the real one lacks, and can choose the wrong order."], "caution": "Some of these results are doubtful; see the notes after them.", "values": {"sites": {"Sr": {"Vzz_1e21_V_per_m2": -8.94, "asymmetry": 0.45, "isotope": "87Sr", "quadrupole_coupling_size_MHz": 65.9, "highest_NQR_line_MHz": 10.8}, "In": {"Vzz_1e21_V_per_m2": -4.13, "asymmetry": 0.98, "isotope": "115In", "quadrupole_coupling_size_MHz": 77.1, "highest_NQR_line_MHz": 11.8}, "P": {"Vzz_1e21_V_per_m2": -1.41, "asymmetry": 0.51}, "O1": {"Vzz_1e21_V_per_m2": 8.07, "asymmetry": 0.41, "isotope": "17O", "quadrupole_coupling_size_MHz": 5.0, "highest_NQR_line_MHz": 1.45}, "O2": {"Vzz_1e21_V_per_m2": -5.98, "asymmetry": 0.99, "isotope": "17O", "quadrupole_coupling_size_MHz": 3.7, "highest_NQR_line_MHz": 0.98}, "O3": {"Vzz_1e21_V_per_m2": 7.76, "asymmetry": 0.29, "isotope": "17O", "quadrupole_coupling_size_MHz": 4.8, "highest_NQR_line_MHz": 1.42}}}, "structure": {"cell": {"a": 8.178, "b": 5.336, "c": 7.594, "beta": 92.59}, "sites": [["Sr", "2a", 0, 0, 0], ["In", "2c", 0, 0, 0.5], ["P", "4i", 0.3716, 0, 0.7227], ["O", "4i", 0.2549, 0, 0.5586], ["O", "4i", 0.2928, 0, 0.901], ["O", "8j", 0.0216, 0.262, 0.2858]], "relaxed_in": "r²SCAN", "starting_structure": "a calculated one from the Alexandria database"}, "ground_state": {"method": "r²SCAN", "program": "dft", "energy_above_hull_meV_per_atom": 101, "magnetic_order": "ferromagnetic", "kind_of_order_is_decided_in_this_method": false}, "notes_on_the_results": {"notes": ["By Löwdin's projections, In's p orbital along the axis of Vzz holds 0.38 electrons, and the two across it 0.36 each on average. These counts move charge from anions to cations, so they compare only between sites with like neighbours, and to about 0.03 electron. In our tests an imbalance of under 0.2 electron followed the gradient poorly.", "At Sr, P, O1, O2 and O3, a coarser mesh of k-points may change the gradient by up to a quarter, or by 0.04 × 10²¹ V/m² where it is small.", "Where the asymmetry is near 1, Vzz's sign and axis say little.", "The remaining notes are on the crystal's structure and ground state.", "The magnetic order is undecided, since a rougher run with opposed spins, which are slight within the atomic spheres, ended near or below parallel spins and wasn't followed up.", "The ground state's Fermi level lies about 0.4 eV below a gap of about 4.7 eV, with 1 hole between them for every 12 atoms. The crystal's carriers and moments are those of holes in its anions' p bands. A functional without exact exchange spreads such holes too far, and so can a hybrid on the same symmetric structure. A real crystal would probably trap them, on single anions or in bonds between two, and not be a magnetic metal."]}, "run_times": {"this_property": ["r²SCAN single point with electric field gradients, 2 runs (12 atoms, spin-polarised): 39 s (576 k-points) and 67 s (1,183 k-points) on 16 vCPUs (AMD EPYC).", "r²SCAN single point (12 atoms, 576 k-points, spin-polarised): 39 s on 16 vCPUs (AMD EPYC).", "Together these used 39 vCPU-minutes."]}}